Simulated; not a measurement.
{"formula": "InGa3As4", "space_group": "P-43m", "property": "point defect", "of": {"defect": "As vacancy"}, "method": {"name": "DD-RSH-CAM supercell at one k-point, with the atoms held where r²SCAN+rVV10 left them after a search in PBEsol, and corrected for its size", "program": "VASP 6.6.1, with our DFT code for the band gap and the permittivities, and pydefect 0.10.1 for the correction", "known_error": "Seven anion vacancies' levels were 0.2 eV from measured ones on average."}, "notes": ["Charges from +3 to −3 were calculated, in a supercell of 48 atoms whose images lie 10.0 Å apart. There, at one mean-value k-point, away from Γ, VASP relaxed 20 defect structures with PBEsol, and then, with r²SCAN+rVV10, the best at each charge that the defect held. A relaxation stops, often at its first step in the second functional, once it is predicted to gain under 4 meV more in the first or 8 meV in the second, and that gain is counted. One that runs out of steps may have up to 50 meV left. The size correction (after Kumagai and Oba) uses a static permittivity of 14.3.", "Only the nearest neighbours are listed, so longer bonds may be left out."], "caution": "Some of these results are doubtful; see the notes after them.", "values": {"host_band_gap_eV": 1.14, "stable_charges": [1, 0, -1], "transition_levels": [{"charges": "+1/0", "above_valence_band_eV": 0.77, "below_conduction_band_eV": 0.37}, {"charges": "0/-1", "above_valence_band_eV": 0.82, "below_conduction_band_eV": 0.32}]}, "structure": {"cell": {"a": 5.757}, "sites": [["In", "1a", 0, 0, 0], ["Ga", "3c", 0, 0.5, 0.5], ["As", "4e", 0.2596, 0.2596, 0.2596]], "relaxed_in": "r²SCAN+rVV10", "starting_structure": "an ordered model of a disordered alloy, made by putting other elements into a structure from the Materials Project or the Crystallography Open Database and relaxing it with the learned potential PET-OMat"}, "ground_state": {"method": "r²SCAN+rVV10", "program": "our DFT code", "energy_above_hull_meV_per_atom": 20, "magnetic_order": "none"}, "notes_on_the_results": {"notes": ["VASP then ran DD-RSH-CAM on seven of the defect's structures and on the perfect cell, with the atoms held. Those are the states that were stable in r²SCAN or might become so, and the hybrid hasn't tested any other charge. The valence-band top is the perfect cell's highest level, moved by r²SCAN's step from its k-point to the true top, and the gap of 1.1 eV is DD-RSH-CAM's by our DFT code. DD-RSH-CAM's share of exact exchange falls from 100% at short range to 8% at long range, which is the inverse of the crystal's electronic permittivity, and is half way between at 0.4 Å.", "As the Fermi level rises through the gap, the defect's charge goes from +1 to 0, then −1. (+1/0) lies 0.77 eV above the valence-band top and 0.37 eV below the conduction-band bottom. (0/−1) lies 0.82 eV above the valence-band top and 0.32 eV below the conduction-band bottom.", "Counting from the valence-band top, the study from r²SCAN+rVV10's energies, in HSE06's gap of 1.0 eV, has (+1/0) at 0.54 eV; (0/−1) at 0.71 eV; (−1/−2) at 0.96 eV. That puts (+1/0) 0.45 eV, (0/−1) 0.28 eV and (−1/−2) 0.04 eV below HSE06's conduction-band bottom.", "At a charge of +1, its 3 nearest Ga (at first 2.46 Å away) move by up to 0.5 Å outwards and 0.2 Å inwards, and its nearest In (at first 2.59 Å away) moves about 0.7 Å inwards. At a charge of 0, with one unpaired electron and 44% of the atoms' spin on two Ga, one In atom nearby moves 1.0 Å towards the site, and then has 3 As at 2.73 to 2.85 Å and 2 Ga at 2.98 to 3.04 Å. At a charge of −1, its 3 nearest Ga (at first 2.46 Å away) move by 0.2 to 0.4 Å inwards, and its nearest In (at first 2.59 Å away) moves about 0.75 Å inwards.", "The charge 0 is stable by only 0.02 eV, which is within this method's error, so it may not be stable at all.", "The remaining notes are on the crystal's structure and ground state.", "At its size, the gap in r²SCAN+rVV10 is typically 20 to 40% too narrow, by our tests, and can be under half the real one."]}, "run_times": {"this_property": ["Our DFT code, r²SCAN DFPT permittivity and Born charges with their ground state (8 atoms, 256 k-points, 256-point k-mesh for the density and further k-points of its own for the field's response): 20 s on 16 vCPUs (AMD EPYC).", "Our DFT code, RPA@r²SCAN dielectric matrix at one q-point with its ground state (8 atoms, 4 k-points, 796 empty bands, 150 eV screening cutoff): 10 s on 16 vCPUs (AMD EPYC).", "Our DFT code, DD-RSH-CAM single point (8 atoms, 5×5×5 k-mesh): 31 s on 16 vCPUs (AMD EPYC).", "Our DFT code, DD-RSH-CAM's screened stand-in single point with band energies (8 atoms, 5×5×5 k-mesh, bands at 1 k-point): 34 s on 16 vCPUs (AMD EPYC).", "Our DFT code, r²SCAN single point, 2 runs (8 atoms): 5 s (54 k-points) and 7 s (256 k-points) on 4 vCPUs (AMD EPYC).", "Our DFT code, r²SCAN single point with band energies, 3 runs (8 atoms): from 5 s (128 k-points, bands at 2 k-points) to 11 s (128 k-points, bands at 48 k-points) on 4 vCPUs (AMD EPYC), summing to 21 s.", "Our DFT code, HSE06 single point with band energies (8 atoms, 5×5×5 k-mesh, bands at 1 k-point): 36 s on 16 vCPUs (AMD EPYC).", "Our DFT code, r²SCAN DFPT Γ-point phonons, permittivity and Born charges with their ground state (8 atoms, 256 k-points, 256-point k-mesh for the density and further k-points of its own for the field's response): 33 s on 16 vCPUs (AMD EPYC).", "pydefect, finite-size charge corrections, 29 runs: 2 to 3 s each on 4 vCPUs, summing to 69 s.", "Its runs, timed or not, include those on the perfect crystal, and the semilocal search for the defect's structures."]}}